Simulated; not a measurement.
{"material": "amorphous Nb₄₀Ta₃₀Ti₃₀ oxide", "family": "optical oxide films and glasses", "design": {"base": "Ti", "second": "Nb", "second_percent": 40, "third": "Ta", "third_percent": 30, "fourth": null, "fourth_percent": 0}, "nominal_atomic_percent": {"Nb": 11.94, "O": 70.15, "Ta": 8.96, "Ti": 8.96}, "method": "One cell of this glass, which learned potentials quenched from the melt and DFT then relaxed. One cell's values scatter about the glass's. Springs kept the hot anions from pairing. So fast a quench leaves more disorder than a real glass has, and the composition may really crystallise or unmix. VASP then calculated the cells in r²SCAN+rVV10 at one k-point, without spin. A cell counts as relaxed if no force is over 0.15 eV/Å. A learned potential proposes how the ions follow a strain or a field, and directions in which it slides are pinned. That can leave one cell's modulus a fifth too high. The moduli are Voigt's averages, an upper bound. Neighbours are counted within 1.32 times the cation's usual distance to its three nearest anions, and their means are over the cations. The mean bond length averages each kind of bond's median. The formation energy is from the elements' crystals and molecules, whose runs had their own cutoff and k-meshes, with no correction. The electrons' responses are plain r²SCAN's. The spectrum is of independent electrons on a finer mesh, with the empty bands raised by HSE06's shift. Tauc's line is fitted where α is 30,000 to 200,000 per cm, and no gap is given where it ends well below the cells' lowest transitions. The index is at 633 nm, from ε∞ in a finite field, with that spectrum's dispersion.", "check_against_measurements": {"summary": "Against measurements on dense films and bulk glasses of oxides and oxynitrides, this method's mean error, and its root-mean-square error in a change, were: density 1% low and 5% (45 cases); Young's modulus 18% low and 21% (29 cases); index 1% high and 3% (34 cases); dielectric constant κ 3% low and 37% (76 cases); Tauc gap 13% low and 23% (31 cases, and 1 with no value). Over amorphous materials of all sorts, they were 1% high and 2% for 50 bond lengths, and 1% high and 13% for 53 coordination numbers. No formation energy or thermal conductivity was compared.", "properties": {"density": {"bar": "met", "least_change_taken_as_resolved": "12%"}, "Young's modulus": {"bar": "missed, with an error in a change of 21% (23% among films), against a bar of 11% and 64% for predicting no change", "least_change_taken_as_resolved": "26%"}, "refractive index": {"bar": "missed, with an error in a change of 4.1% among films, against a bar of 3.5% and 19% for predicting no change", "least_change_taken_as_resolved": "7%"}, "dielectric constant κ": {"bar": "missed, with an error in a change of 37% (45% among films), against a bar of 15% and 90% for predicting no change", "least_change_taken_as_resolved": "57%"}, "Tauc gap": {"bar": "missed, with an error in a change of 23%, against a bar of 9% and 39% for predicting no change", "least_change_taken_as_resolved": "26%"}, "mean bond length": {"bar": "missed, with an error in a change of 2.7% among films, against a bar of 2% and 22% for predicting no change", "least_change_taken_as_resolved": "4%"}, "mean coordination number": {"bar": "missed, with an error in a change of 13% (15% among films), against a bar of 10% and 69% for predicting no change", "least_change_taken_as_resolved": "17%"}}}, "atoms_in_the_cell": {"Nb": 13, "O": 73, "Ta": 9, "Ti": 9}, "density_g_per_cm3": 5.097, "youngs_modulus_gpa": 76.482, "mean_coordination": 5.484, "mean_bond_length_angstrom": 1.927, "formation_energy_ev_per_atom": -3.011, "static_dielectric_constant": 23.921, "refractive_index": 2.185, "tauc_gap_ev": 4.316, "bulk_modulus_gpa": 61.176, "shear_modulus_gpa": 29.607, "electronic_dielectric_constant": 4.533, "hse06_gap_between_levels_at_gamma_ev": 4.44, "failures": [], "structure_from_the_learned_potential": {"cubic_cell_side_angstrom": 11.35, "positions_angstrom": {"Nb": [[3.028, 6.278, 2.158], [0.016, 6.931, 4.036], [5.961, 8.171, 4.772], [9.447, 0.564, 6.216], [7.426, 10.378, 10.349], [3.059, 0.391, 7.7], [2.46, 8.668, 6.15], [10.006, 2.88, 1.267], [5.225, 8.386, 9.481], [11.288, 5.277, 8.123], [5.516, 4.867, 10.162], [6.181, 0.473, 5.176], [6.834, 3.61, 1.37]], "O": [[1.643, 5.374, 9.127], [2.606, 4.735, 6.539], [11.147, 0.366, 10.422], [0.696, 3.331, 8.017], [2.576, 5.428, 0.597], [9.512, 9.984, 2.684], [1.551, 7.354, 5.101], [5.622, 5.021, 0.687], [2.957, 2.637, 1.449], [6.048, 2.656, 7.998], [3.142, 8.145, 1.719], [6.991, 4.494, 3.066], [5.068, 0.494, 3.687], [6.844, 3.403, 10.669], [8.737, 4.25, 0.738], [0.39, 3.576, 1.061], [10.306, 1.108, 7.761], [1.623, 2.723, 10.134], [4.282, 0.766, 9.095], [7.975, 0.473, 4.099], [7.512, 0.86, 6.791], [10.31, 5.428, 4.075], [11.005, 7.584, 2.329], [7.004, 0.799, 9.896], [5.673, 7.248, 7.762], [6.109, 10.077, 8.784], [4.418, 4.928, 8.326], [6.373, 9.951, 5.278], [3.77, 9.201, 10.411], [4.853, 6.663, 10.205], [10.403, 4.732, 6.539], [0.809, 9.958, 3.09], [10.873, 0.474, 4.96], [2.944, 9.925, 4.819], [4.208, 7.589, 5.427], [7.9, 2.004, 1.594], [10.326, 7.964, 5.205], [1.483, 0.641, 8.573], [2.13, 0.906, 3.375], [11.229, 9.224, 8.637], [9.934, 3.114, 3.119], [6.023, 8.041, 3.06], [0.171, 6.985, 7.424], [9.98, 5.289, 9.4], [10.145, 0.951, 1.561], [7.534, 4.822, 6.67], [8.849, 7.56, 7.743], [3.211, 9.896, 7.543], [9.322, 10.105, 6.57], [3.801, 3.757, 10.319], [8.565, 3.133, 8.401], [3.235, 2.521, 7.427], [0.811, 3.161, 4.977], [0.784, 9.672, 6.122], [10.01, 9.064, 0.212], [7.185, 5.434, 9.244], [1.552, 5.876, 3.101], [3.615, 11.171, 1.32], [9.096, 2.561, 5.709], [2.187, 0.961, 5.916], [9.035, 10.257, 9.586], [3.699, 2.897, 4.346], [7.299, 7.16, 5.586], [4.321, 5.332, 3.068], [5.182, 5.124, 5.517], [5.352, 2.702, 2.31], [6.619, 8.549, 10.657], [10.091, 2.738, 10.443], [1.096, 9.666, 0.309], [6.33, 2.607, 5.142], [7.497, 10.748, 0.919], [4.957, 0.509, 6.61], [2.92, 7.353, 7.56]], "Ta": [[8.536, 0.191, 2.283], [10.333, 8.511, 7.086], [3.72, 1.266, 2.513], [5.415, 3.968, 4.051], [10.403, 3.706, 4.912], [4.009, 6.026, 6.806], [2.678, 3.852, 8.719], [1.266, 10.963, 4.568], [11.337, 1.815, 9.251]], "Ti": [[2.48, 2.839, 5.691], [5.96, 0.865, 8.38], [7.389, 6.505, 7.332], [2.887, 9.582, 0.62], [10.932, 9.281, 1.772], [2.09, 3.66, 0.338], [10.89, 9.931, 10.246], [8.544, 4.058, 9.872], [7.43, 3.044, 6.881]]}}, "structure_relaxed_by_dft": {"cubic_cell_side_angstrom": 11.305, "positions_angstrom": {"Nb": [[3.124, 6.307, 2.107], [0.004, 6.936, 3.982], [5.911, 8.065, 4.749], [9.378, 0.55, 6.116], [7.434, 10.311, 10.327], [3.063, 0.365, 7.7], [2.422, 8.597, 6.17], [9.977, 2.837, 1.246], [5.182, 8.395, 9.362], [11.237, 5.283, 8.099], [5.479, 4.876, 10.106], [6.15, 0.44, 5.19], [6.834, 3.645, 1.364]], "O": [[1.637, 5.355, 9.088], [2.577, 4.692, 6.501], [11.089, 0.384, 10.404], [0.68, 3.318, 7.975], [2.578, 5.435, 0.582], [9.445, 9.935, 2.733], [1.495, 7.299, 5.151], [5.595, 5.023, 0.705], [2.945, 2.662, 1.48], [6.014, 2.663, 7.985], [3.201, 8.18, 1.678], [6.988, 4.485, 3.085], [5.087, 0.49, 3.659], [6.814, 3.41, 10.625], [8.712, 4.242, 0.757], [0.383, 3.569, 1.069], [10.251, 1.09, 7.686], [1.595, 2.708, 10.104], [4.255, 0.77, 9.1], [7.997, 0.46, 4.194], [7.456, 0.848, 6.81], [10.299, 5.405, 4.017], [10.884, 7.557, 2.271], [6.977, 0.795, 9.906], [5.656, 7.24, 7.691], [6.091, 10.06, 8.726], [4.388, 4.893, 8.302], [6.299, 9.866, 5.207], [3.746, 9.199, 10.335], [4.847, 6.666, 10.149], [10.396, 4.736, 6.501], [0.801, 9.851, 3.105], [10.828, 0.475, 4.9], [2.926, 9.853, 4.835], [4.142, 7.522, 5.405], [7.865, 1.993, 1.611], [10.263, 7.934, 5.177], [1.458, 0.638, 8.537], [2.139, 0.861, 3.352], [11.21, 9.222, 8.595], [9.892, 3.072, 3.108], [5.939, 7.879, 3.036], [0.184, 6.994, 7.424], [9.921, 5.294, 9.37], [10.111, 0.901, 1.556], [7.566, 4.798, 6.613], [8.817, 7.533, 7.736], [3.235, 9.823, 7.561], [9.242, 10.058, 6.519], [3.784, 3.728, 10.3], [8.554, 3.097, 8.365], [3.219, 2.496, 7.401], [0.815, 3.147, 4.927], [0.755, 9.642, 6.124], [9.902, 9.101, 0.212], [7.137, 5.413, 9.168], [1.627, 6.035, 3.055], [3.636, 11.162, 1.271], [9.046, 2.561, 5.694], [2.166, 0.939, 5.907], [8.998, 10.239, 9.477], [3.697, 2.84, 4.321], [7.3, 7.118, 5.547], [4.312, 5.271, 3.078], [5.199, 5.108, 5.517], [5.35, 2.703, 2.301], [6.602, 8.511, 10.547], [10.024, 2.716, 10.414], [1.07, 9.631, 0.298], [6.305, 2.575, 5.154], [7.48, 10.689, 0.943], [4.905, 0.496, 6.601], [2.926, 7.311, 7.581]], "Ta": [[8.493, 0.201, 2.315], [10.295, 8.508, 7.052], [3.736, 1.275, 2.505], [5.41, 3.934, 4.041], [10.361, 3.694, 4.879], [3.98, 5.973, 6.767], [2.651, 3.81, 8.699], [1.271, 10.904, 4.559], [11.27, 1.798, 9.167]], "Ti": [[2.468, 2.799, 5.659], [5.959, 0.875, 8.39], [7.382, 6.476, 7.298], [2.875, 9.586, 0.582], [10.849, 9.269, 1.77], [2.086, 3.663, 0.346], [10.857, 9.914, 10.21], [8.524, 4.026, 9.832], [7.401, 3.037, 6.847]]}}, "run_times": ["melt and quench on the learned potential PET-MAD-S 1.6 (with VASP's single points, to correct its pressure), 6 runs (97 to 104 atoms): 5,485 to 7,950 s each on 4 vCPUs (AMD EPYC).", "r²SCAN+rVV10 relaxation in VASP, 6 runs (97 to 104 atoms): 527 to 4,444 s each on 16 vCPUs (AMD EPYC, Intel Xeon).", "r²SCAN response to a field in VASP, 4 runs (97 to 104 atoms): 2,332 to 4,126 s each on 16 vCPUs (AMD EPYC).", "r²SCAN+rVV10 force constants in VASP, 4 runs (97 to 104 atoms): 652 to 984 s each on 16 vCPUs (AMD EPYC, Intel Xeon).", "r²SCAN+rVV10 elastic constants in VASP, 6 runs (97 to 104 atoms): 1,069 to 1,908 s each on 16 vCPUs (AMD EPYC, Intel Xeon).", "HSE06 levels in VASP, 4 runs (97 to 104 atoms): 215 to 419 s each on 16 vCPUs (AMD EPYC, Intel Xeon).", "r²SCAN optical spectrum in VASP, 4 runs (97 to 104 atoms): 620 to 674 s each on 16 vCPUs (AMD EPYC, Intel Xeon).", "r²SCAN response to a field in VASP (again, by damped steps, as the Born charges had missed their sum rule) (104 atoms): 5,917 s on 16 vCPUs (AMD EPYC)."]}